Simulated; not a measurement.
{"formula": "SrLa2Y", "space_group": "R-3m", "property": "relaxed structure and formation energy", "method": {"name": "r²SCAN", "program": "dft", "known_error": "On alloys and other crystals with few anions or none in our tests, it missed measured formation enthalpies by 0.05 eV per atom and volumes by 1.5% on average. Its competing phases and elements may have used any of our builds. Put on one zero, their energies agreed within 0.13 meV per atom in nine of ten, but about one magnetic run in fifty ended in another state."}, "notes": ["A learned potential took the relaxation's first steps, and DFT finished it. No distortion of lower symmetry was looked for, except any that an order of spins or orbitals brings, so the crystal may be unstable against one.", "In our tests the cohesive energies of 22 transition metals missed by 0.4 eV per atom on average, and a compound carries its elements' errors in proportion.", "The states at the Fermi level are averaged over about 0.1 eV.", "Our list of phases has no other structure of this formula, so none was compared."], "structure": {"cell": {"a": 3.837, "c": 38.516}, "sites": [["Sr", "3a", 0, 0, 0], ["La", "6c", 0, 0, 0.2428], ["Y", "3b", 0, 0, 0.5]], "relaxed_in": "r²SCAN", "before_relaxation": {"source": "a calculated one from the Alexandria database", "space_group": "R-3m", "cell": {"a": 3.775, "c": 37.707}, "sites": [["Sr", "3a", 0, 0, 0], ["La", "6c", 0, 0, 0.2434], ["Y", "3b", 0, 0, 0.5]]}}, "values": {"formation_energy_eV_per_atom": null, "energy_above_hull_meV_per_atom": null, "cohesive_energy_eV_per_atom": 3.37, "band_gap_eV": 0.0, "states_at_fermi_level_per_eV_per_atom": 1.09, "unenhanced_sommerfeld_coefficient_mJ_per_K2_per_mol_of_atoms": 2.57, "density_g_per_cm3": 4.61, "volume_Å3_per_atom": 40.93, "magnetic_order": "antiferromagnetic", "kind_of_order_is_decided_in_this_method": true, "net_moment_μB_per_formula_unit": 0.0, "dimensions_of_bonding": 3, "is_polar": false, "nearest_neighbours_Å": {"La–Y": 3.68, "Sr–Sr": 3.84}, "neighbours": {"Sr": "6 Sr at 3.84 Å and 6 La at 4.13 Å [cuboctahedron]", "La": "3 Y at 3.68 Å, 6 La at 3.84 Å and 3 Sr at 4.13 Å [cuboctahedron]", "Y": "6 La at 3.68 Å and 6 Y at 3.84 Å [cuboctahedron]"}, "lowest_mixture_of_other_formulas": [{"formula": "La", "share_of_atoms": 0.5}, {"formula": "Sr", "share_of_atoms": 0.25}, {"formula": "Y", "share_of_atoms": 0.25}], "energy_above_that_mixture_meV_per_atom": null}, "notes_on_the_results": {"notes": ["The hull is built from a list of measured and predicted phases of these elements, in the same method. Most of those were relaxed by a learned potential and then loosely by DFT, which in a few left the potential's cell as it was. Unlike the crystal, the competing phases and elements weren't searched for opposed orders of spins that no one atom holds, which could lower some of them.", "The formation energy is relative to fcc Sr (ferromagnetic in r²SCAN, unlike the real metal; the moments lower that metal by about 8 meV per Sr atom), double hcp La and hcp Y (ferromagnetic in r²SCAN, unlike the real metal; the moments lower that metal by about 40 meV per Y atom). The magnetic state that is counted for Sr and La may not be the lowest in this method, and a lower one would raise the formation energy.", "Each spin is spread over several atoms or lies between them. The spin density's absolute value adds up to 2.58 μB per formula unit, and the moments within atomic spheres, without their signs, to 0.17. The state that counts as parallel spins has a net moment of 0.64 μB per formula unit, though part of that state's own spin density is opposed, so that its absolute value adds up to 1.76. DFT often gives a metal weak moments that the real one lacks, so this one's may not be real."]}, "run_times": {"relaxation_and_ground_state": ["The learned potential PET-MAD, first guess at the structure, which DFT may not use (4 atoms): 17 s on 4 vCPUs (AMD EPYC).", "r²SCAN single point, 9 runs: from 6 s (4 atoms, 300 k-points, light settings) to 33 s (4 atoms, 256 k-points, spin-polarised, light settings) on 4 vCPUs, summing to 2.5 min.", "r²SCAN single point, 2 runs (8 atoms, spin-polarised, light settings): 10 s (150 k-points) and 20 s (196 k-points) on 16 vCPUs (AMD EPYC).", "r²SCAN relaxation (4 atoms, 256 k-points, 6 steps): 21 s on 4 vCPUs (Intel Xeon).", "r²SCAN relaxation, 2 runs (4 atoms, 1,568 k-points): 12 s (4 steps) and 2.4 min (spin-polarised, 9 steps) on 16 vCPUs (AMD EPYC).", "r²SCAN single point, 12 runs (spin-polarised): from 23 s (4 atoms, 98 k-points, light settings) to 10 min (8 atoms, 784 k-points) on 4 vCPUs (Intel Xeon), summing to 21 min.", "r²SCAN single point (8 atoms, 784 k-points, spin-polarised): 1.9 min on 16 vCPUs (Intel Xeon).", "r²SCAN relaxation (8 atoms, 784 k-points, spin-polarised, 5 steps): 3.3 min on 16 vCPUs (Intel Xeon).", "r²SCAN single point with band energies (8 atoms, 784 k-points, bands at 91 k-points, spin-polarised): 8.9 min on 4 vCPUs (Intel Xeon).", "Together these used 4.4 vCPU-hours."]}}